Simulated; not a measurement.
{"formula": "Ni2CoSe4", "space_group": "C2/m", "property": "magnetocrystalline anisotropy and orbital moments", "method": {"name": "r²SCAN with spin–orbit coupling, in the projected form, by second variation, summed by tetrahedra, without the spins' canting", "program": "dft", "known_error": "On 20 ferromagnetic metals in our tests, given their measured structures and orders, it had the measured easy direction for 16 and the anisotropy constant within a factor of two for 10, but another order can reverse its sign. r²SCAN has no unique form for spins that can tilt. On 60 random magnets with small cells, in the DFT code but with smearing, older PAW data and coarser k-meshes, the spin–orbit part in its multicollinear form, which we trust less, differed from the projected form's by a median of 21%, and had the other sign for 6."}, "notes": ["The anisotropy is for 0 K, and includes the dipolar energy. We haven't tested the orbital moments against measurements.", "The remaining notes are on the crystal's structure and ground state.", "Without a U, r²SCAN can turn an insulating sulfide or selenide with moments into a metal, as r²SCAN did GaV₄S₈ in our tests, though most such metals had no gap in HSE06 either.", "r²SCAN can give a metal moments that are too large, or that the real one lacks, and can choose the wrong order."], "caution": "The crystal's structure or ground state is in some doubt; see the notes after the results.", "structure": {"cell": {"a": 11.957, "b": 3.628, "c": 6.164, "beta": 119.15}, "sites": [["Ni", "4i", 0.2649, 0, 0.285], ["Co", "2a", 0, 0, 0], ["Se", "4i", 0.117, 0, 0.4489], ["Se", "4i", 0.3681, 0, 0.0246]], "relaxed_in": "r²SCAN", "starting_structure": "a calculated one from the Materials Cloud three-dimensional crystals database, as copied in the data set Massive Atomic Diversity"}, "values": {"anisotropy_constant_MJ_per_m3": 0.43, "anisotropy_energy_meV_per_magnetic_atom": 0.1, "easy_axis": "[0.13 1 0.33]", "hard_axis": "[1 −0.58 0.17]", "direction_is_clear_of_the_k_point_error": true, "orbital_moments_μB": {"spins along [0.13 1 0.33]": {"Ni": 0.048, "Co": 0.062}, "spins along [0.18 −0.70 1]": {"Ni": 0.051, "Co": 0.061}}}, "ground_state": {"method": "r²SCAN", "program": "dft", "energy_above_hull_meV_per_atom": 69, "magnetic_order": "antiferromagnetic"}, "notes_on_the_results": {"notes": ["In the calculated order, spins are opposed in all of the Co–Ni pairs at 2.77 Å and in half of the Ni–Ni pairs at 3.37 Å. The real crystal's pattern can be another.", "Spin–orbit coupling is added to the collinear state by second variation. In r²SCAN the spin moments within atomic spheres are Ni ±0.83, Co ±1.09 μB. The magnetic atoms are taken to be those of Ni and Co.", "The easiest direction is [0.13 1 0.33]. Spins along [0.18 −0.70 1] cost 0.105 meV per magnetic atom more, and along [1 −0.58 0.17], the hardest, 0.190. The barrier between the first two is K = 0.43 MJ/m³, to within about 0.03 from the k-points and how they are summed. The order has less symmetry than the crystal, and this is for the domain whose spins are reversed by the shortest step along [110] and kept by that along [1 −1 0].", "In meV per magnetic atom, the energy along [0.18 −0.70 1] less that along [0.13 1 0.33] is made of +0.112 from spin–orbit coupling in second variation with smearing, −0.007 from removing the smearing and −0.001 from the dipolar fields between the atoms (without a sample's shape). Half the change in each element's spin–orbit energy is Ni −0.032, Co +0.005, Se +0.139. That splits what two elements cause together equally between them, and would add up to the first part if second order were exact.", "Orbital moments are means over a site's atoms, projected on orthogonalised (Löwdin) atomic orbitals, in second variation, and positive where parallel to the atom's spin.", "The dipolar part is summed over the spin density of the run without spin–orbit coupling. It leaves out each atom's field on itself, taking an atom to be all the points that lie nearest to it.", "In its projected form, r²SCAN sees the spin density only along the direction that is being tested, so a tilt of the spins away from that direction has no exchange field. Symmetry lets the spins cant when they lie along some of these directions. The projected form leaves out the energy of that canting, which can exceed the whole anisotropy, and reverse its sign.", "The finest k-mesh has 1,440 points. The directions' energies are summed on it by tetrahedra, which have no smearing but converge more slowly with the k-mesh. The density, the spin and orbital moments and the elements' shares have a Gaussian smearing of 0.1 eV. The PAW data and the cutoff, of 561 eV, are the defaults of the DFT code.", "The remaining notes are on the crystal's structure and ground state.", "The crystal lies 69 meV per atom above another structure of this formula, one built by analogy with a form of Ni₂CoS₄, in space group Imma.", "In its magnetic order, a distortion strains the crystal by up to 0.4%, which is averaged out in the structure that is given."]}, "run_times": {"this_property": ["r²SCAN single point (14 atoms, 180 k-points, spin-polarised): 33 s on 16 vCPUs (Intel Xeon).", "NumPy and SciPy, dipolar sum over the spin density: 4 s on 16 vCPUs (Intel Xeon).", "r²SCAN single point with force-theorem magnetic anisotropy, continued from the converged state (14 atoms, 180 k-points, 1,440-point k-mesh for the non-self-consistent bands, spin-polarised): 8.3 min on 16 vCPUs (Intel Xeon).", "Together these used 2.4 vCPU-hours."]}}